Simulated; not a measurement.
{"formula": "CuAsF6", "space_group": "C2/m", "property": "relaxed structure and formation energy", "method": {"name": "r²SCAN", "program": "dft", "known_error": "On oxides and halides in our tests, it missed measured formation enthalpies by 0.07 eV per atom and volumes by 1% on average. Its competing phases and elements may have used any of our builds. Put on one zero, their energies agreed within 0.13 meV per atom in nine of ten, but about one magnetic run in fifty ended in another state."}, "notes": ["The hull is built from a list of measured and predicted phases of these elements, in the same method. Most of those were relaxed by a learned potential and then loosely by DFT, which in a few left the potential's cell as it was.", "In our tests the cohesive energies of 22 transition metals missed by 0.4 eV per atom on average, and a compound carries its elements' errors in proportion.", "A label such as F1 counts that element's sites, in the structure's order.", "The formation energy is relative to fcc Cu, black As (not its usual form) and F₂ molecules.", "r²SCAN puts Cu's and Ag's filled d levels too high, so such a compound's gap is typically 1 to 2 eV too narrow, and can close."], "caution": "Some of these results are doubtful; see the notes after them.", "structure": {"cell": {"a": 9.121, "b": 5.528, "c": 5.29, "beta": 124.75}, "sites": [["Cu", "2a", 0, 0, 0], ["As", "2d", 0, 0.5, 0.5], ["F", "4i", 0.2744, 0, 0.3806], ["F", "8j", 0.051, 0.2734, 0.7756]], "relaxed_in": "r²SCAN", "before_relaxation": {"source": "a calculated one, made by putting other elements into a structure from the Materials Project or the Crystallography Open Database and relaxing it with the learned potential PET-OMat", "space_group": "C2/m", "cell": {"a": 9.551, "b": 5.54, "c": 5.495, "beta": 125.11}, "sites": [["Cu", "2a", 0, 0, 0], ["As", "2d", 0, 0.5, 0.5], ["F", "4i", 0.2688, 0, 0.3301], ["F", "8j", 0.0308, 0.266, 0.7633]]}}, "values": {"formation_energy_eV_per_atom": -2.011, "energy_above_hull_meV_per_atom": 98, "cohesive_energy_eV_per_atom": 3.52, "band_gap_eV": 0.06, "gap_is_direct": true, "least_direct_gap_eV": 0.06, "density_g_per_cm3": 3.83, "volume_Å3_per_atom": 13.7, "magnetic_order": "none", "dimensions_of_bonding": 3, "is_polar": false, "nearest_neighbours_Å": {"As–F": 1.77, "Cu–F": 2.13}, "neighbours": {"Cu": "6 F (4 at 2.13 and 2 at 2.14 Å) [CuF₆ octahedron]", "As": "6 F (4 at 1.77 and 2 at 1.78 Å) [AsF₆ octahedron]", "F1": "1 As at 1.78 Å and 1 Cu at 2.14 Å (As–F–Cu 146°)", "F2": "1 As at 1.77 Å and 1 Cu at 2.13 Å (As–F–Cu 157°)"}, "lowest_mixture_of_other_formulas": [{"formula": "Cu(AsF6)F", "space_group": "Imma", "share_of_atoms": 0.562, "formation_energy_eV_per_atom": -2.128, "structure_is_from": "the Materials Project"}, {"formula": "AsF3", "space_group": "Pna2_1", "share_of_atoms": 0.25, "formation_energy_eV_per_atom": -2.271, "structure_is_from": "the Materials Project"}, {"formula": "CuF2", "space_group": "P2_1/c", "share_of_atoms": 0.188, "formation_energy_eV_per_atom": -1.833, "structure_is_from": "the Materials Project"}], "energy_above_that_mixture_meV_per_atom": 98}, "notes_on_the_results": {"notes": ["DFT reaches this structure both by itself and after a learned potential has taken the relaxation's first steps. No distortion of lower symmetry was looked for, except any that an order of spins or orbitals brings, so the crystal may be unstable against one.", "With a gap as narrow as this crystal's, r²SCAN can put the wrong valley lowest, as it does in Ge.", "Through its 6 F, Cu shares corners with 6 As. Through its 6 F, As shares corners with 6 Cu.", "Another structure of this formula, one built by analogy with a form of AgAsF₆, in space group Fm-3m, lies 6 meV per atom above the crystal.", "No lower state came from starting with parallel spins.", "The band gap is direct, at Γ. The valence bands are as high at the zone-boundary point k = (1, 0, 0), to within 0.01 eV. Here k is in the reciprocal axes of the conventional cell."]}, "run_times": {"relaxation_and_ground_state": ["The learned potential PET-MAD, first guess at the structure, which DFT may not use (8 atoms): 14 s on 4 vCPUs (Intel Xeon).", "r²SCAN single point, 6 runs (8 atoms): from 5 s (105 k-points, spin-polarised) to 10 s (192 k-points, spin-polarised, light settings) on 4 vCPUs, summing to 42 s.", "r²SCAN relaxation, 4 runs (8 atoms): from 9 s (192 k-points, 7 steps) to 49 s (5×5×5 k-mesh, spin-polarised, 8 steps) on 4 vCPUs, summing to 1.7 min.", "r²SCAN single point with band energies, 2 runs (8 atoms, 432 k-points): 15 s (bands at 10 k-points) and 20 s (bands at 532 k-points) on 4 vCPUs.", "Together these used 13 vCPU-minutes."]}}